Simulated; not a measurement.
{"formula": "Sc4Ni2Ga5", "space_group": "P2/m", "property": "optical response and colour of a metal", "method": {"name": "r²SCAN", "program": "dft", "known_error": "In our tests on 21 metals, its reflectance near 633 nm missed the measured one by 4 percentage points in the median, but by 19 to 28 in copper, TiN and AuAl₂, and in an earlier test by 38 in VN."}, "notes": ["The spectrum is that of independent particles, without local fields or spin–orbit coupling. The free electrons' damping isn't calculated, but taken as 0.1 eV. The transitions between bands are smeared by 0.1 eV, and their lifetimes, which would smooth peaks and dips, are left out.", "A reflectance is a flat surface's at normal incidence, and the colour is that of its mirror reflection in daylight. They and ε are means over polarisations. The film is free-standing and has that mean ε, and the sunlight is AM1.5G. The sphere is far smaller than the wavelength, and a value for a range is a mean over photon energy.", "The lowest plasmon is taken as the first energy at which ε₁ rises through zero with an ε₂ under 2, or under 5 if that zero is sharp. The strongest peak of energy loss can lie far higher. Over 8 eV ε₁ often grazes zero, so the plasmon can be many eV wide, and another zero could have counted. Its energy hasn't been tested against measurement."], "values": {"unscreened_plasma_energy_of_free_electrons_eV": 4.08, "least_unscreened_plasma_energy_over_polarisations_eV": 2.89, "polarisation_of_plasmon_and_onset": "in the direction in which the crystal conducts best", "lowest_plasmon_eV": 14.19, "interband_onset_eV": null, "reflectance_percent": {"450 nm": 49, "550 nm": 50, "633 nm": 57, "650 nm": 59}, "permittivity_at_633_nm": {"ε1": -4.0, "ε2": 15}, "interband_ε2": {"0.5 eV": 97, "0.75 eV": 55, "1 eV": 39, "1.25 eV": 30, "1.5 eV": 22, "2 eV": 15, "3 eV": 14, "5 eV": 9.8}, "plasmonic_quality_−ε1/ε2_at_633_nm": 0.26, "colour_CIELAB": {"L*": 77, "a*": 3, "b*": 3, "C*": 4}, "sunlight_absorbed_by_an_opaque_piece_percent": 38, "daylight_through_a_10_nm_film_percent": 29, "width_of_hyperbolic_range_eV": 0.0, "absorption_of_a_small_sphere_in_water_um2_per_um3": {"400 to 700 nm": 17, "700 to 1350 nm": 4.7}, "mean_interband_ε2_from_800_to_2500_nm": 44}, "structure": {"cell": {"a": 6.742, "b": 3.218, "c": 8.7, "beta": 94.13}, "sites": [["Sc", "2m", 0.2591, 0, 0.5549], ["Sc", "2m", 0.3314, 0, 0.1332], ["Ni", "2n", 0.434, 0.5, 0.3622], ["Ga", "1b", 0, 0.5, 0], ["Ga", "2n", 0.0584, 0.5, 0.3079], ["Ga", "2n", 0.3151, 0.5, 0.8396]], "relaxed_in": "r²SCAN", "starting_structure": "a calculated one from the Alexandria database"}, "ground_state": {"method": "r²SCAN", "program": "dft", "energy_above_hull_meV_per_atom": 109, "magnetic_order": "none"}, "notes_on_the_results": {"notes": ["The free electrons' plasma energy is 4.08 eV (5.5 along b, 3.4 at 10° from c and 2.9 nearly perpendicular to the bc plane). The plasmon is given for light polarised in the direction in which the crystal conducts best. That polarisation's ε₁ first rises through zero at 2.86 eV, but with an ε₂ of 12 that is too damped to count as a plasmon. The lowest zero that is sharp, or has little loss, is the plasmon at 14.19 eV.", "For light polarised in the direction in which the crystal conducts best, the ε₂ of the transitions between bands is already over 1 at 0.3 eV, the lowest energy that is looked at, so no onset is given. A clear window, in which it stays under 1 just above the plasmon, is looked for only where the plasmon lies under 5 eV.", "At 633 nm, depending on the polarisation, the reflectance runs from 54 to 61%, a contrast of 7 points.", "The absorption of a small sphere of it in water has no strong, clear peak between 0.5 and 5 eV, but rises to 54 μm² per μm³ by 5 eV. The sphere's plasmon needs ε₁ near −3.5 and a small ε₂.", "From 2.16 eV to 3.38 eV, ε₁ is negative for one polarisation and positive for another, and that is the widest of several such stretches. But to count as hyperbolic it has to be larger in size than ε₂ in both, and no such range is 0.05 eV wide. Within that stretch it comes nearest at 2.44 eV, where ε is −2.0 + 15i perpendicular to the ab plane and 1.6 + 17i along a."]}, "run_times": {"this_property": ["r²SCAN single point with independent-particle optics (11 atoms, 320 k-points, 160-point k-mesh for the optics, 162 bands, k·p interpolation between the k-points): 59 s on 16 vCPUs (Intel Xeon)."]}}